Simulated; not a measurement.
{"formula": "Rb3SbSe4", "space_group": "Pnma", "property": "spin–orbit splittings at the band edges", "method": {"name": "r²SCAN with spin–orbit coupling", "program": "dft", "known_error": "In our tests on 11 semiconductors with no atom heavier than tellurium, r²SCAN's split-off energies were typically 5% under the measured ones (in Carrier and Wei, arXiv:cond-mat/0403409), while its gaps are usually too narrow, and its spin splittings have had only one test against measurement (Sakano et al., arXiv:1205.3005)."}, "notes": ["The bands, and so the gap, were made self-consistent with spin–orbit coupling, with no atom moved.", "The crystal has an inversion, which with time reversal keeps every level twofold, so no band's spins are split.", "The remaining notes are on the crystal's structure and ground state.", "The gap in r²SCAN+rVV10 is typically 20 to 30% too narrow, by our tests."], "values": {"r²SCAN_gap_without_the_coupling_eV": 1.81, "r²SCAN_gap_with_the_coupling_eV": 1.8, "valence_top_at": "Γ", "conduction_bottom_at": "Γ", "valence_spin_splitting_meV": 0, "valence_spin_splitting_coefficient_α_eV_Å": 0, "conduction_spin_splitting_meV": 0, "conduction_spin_splitting_coefficient_α_eV_Å": 0}, "structure": {"cell": {"a": 9.85, "b": 11.433, "c": 10.134}, "sites": [["Rb", "4c", 0.1382, 0.25, 0.0884], ["Rb", "8d", 0.0587, 0.5441, 0.3028], ["Sb", "4c", 0.2213, 0.25, 0.5221], ["Se", "4c", -0.0046, 0.25, 0.4099], ["Se", "4c", 0.1847, 0.25, 0.764], ["Se", "8d", 0.1521, 0.5698, 0.9639]], "relaxed_in": "r²SCAN+rVV10", "starting_structure": "a calculated one from the Materials Project"}, "ground_state": {"method": "r²SCAN+rVV10", "program": "dft", "energy_above_hull_meV_per_atom": 0, "magnetic_order": "none"}, "notes_on_the_results": {"notes": ["Without the coupling, neither edge is a threefold level that lies clear of the other bands, so no split-off energy is given."]}, "run_times": {"this_property": ["r²SCAN single point (32 atoms, 8 k-points): 23 s on 4 vCPUs (AMD EPYC).", "r²SCAN single point (32 atoms, 36 k-points): 15 s on 16 vCPUs (AMD EPYC).", "r²SCAN single point with band energies, 2 runs (32 atoms, 8 k-points): 11 s (bands at 14 k-points) and 46 s (bands at 46 k-points) on 16 vCPUs (AMD EPYC).", "r²SCAN+SOC single point with band energies (32 atoms, 8 k-points, with a search for the band edges over many further k-points): 57 s on 16 vCPUs (AMD EPYC).", "Together these used 36 vCPU-minutes."]}}